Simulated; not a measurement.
{"formula": "Y2VIr4Si3", "space_group": "P-4m2", "property": "magnetic ground state among collinear orders", "method": {"name": "r²SCAN", "program": "dft", "known_error": "On metals of V to Ni other than oxides and halides in our tests, it told rightly whether a magnet has a net moment or is an antiferromagnet in 82 of 96, made strong magnets' net moments 14% too large on average, and gave moments to 13 of 22 that have no magnetic order. Its competing phases and elements may have used any of our builds. Put on one zero, their energies agreed within 0.13 meV per atom in nine of ten, but about one magnetic run in fifty ended in another state."}, "notes": ["The moments are spins alone, and a site's is that within a sphere whose radius is about 0.4 of its atom's shortest bond.", "A label such as Ir2 counts that element's sites, in the structure's order.", "The values with spin–orbit coupling rest on a further run, with no atom moved and the spins started along c. All the others leave it out.", "The polarisation is averaged over about 0.1 eV.", "Moments that are too large can reverse the polarisation's sign, as they do in iron.", "In our tests r²SCAN made most magnetic metals' net moments too large, a few by over half. A weak moment can be several times too large, and even a large one may not be real."], "caution": "Some of these results are doubtful; see the notes after them.", "values": {"magnetic_order": "ferromagnetic", "kind_of_order_is_decided_in_this_method": false, "net_moment_μB_per_formula_unit": 1.25, "magnetisation_T": 0.087, "site_moments_μB": {"Y": 0.05, "V": 0.85, "Ir2": 0.03, "Ir3": -0.06}, "spin_polarisation_at_fermi_level_percent": 2, "with_spin_orbit": {"sizes_of_spin_moments_μB": {"V": 0.72}, "net_spin_moment_μB_per_formula_unit": 1.1}, "without_it_on_the_same_k_points": {"sizes_of_spin_moments_μB": {"V": 0.83}, "net_spin_moment_μB_per_formula_unit": 1.23}, "list_of_orders": [{"order": "parallel spins", "energy_meV_per_magnetic_atom": 0}, {"order": "spins opposed in none of the V–V pairs at 4.07 Å and all at 10.12 Å", "energy_meV_per_magnetic_atom": 6.7}, {"order": "spins opposed in 1/4 of the V–V pairs at 4.07 Å and none at 10.12 Å", "energy_meV_per_magnetic_atom": 15.2}, {"order": "spins opposed in half of the V–V pairs at 4.07 Å and none at 10.12 Å", "energy_meV_per_magnetic_atom": 32}, {"order": "spins opposed in all of the V–V pairs at 4.07 Å and none at 10.12 Å (0.4 μB on V)", "energy_meV_per_magnetic_atom": 58}]}, "structure": {"cell": {"a": 4.07, "c": 10.118}, "sites": [["Y", "2g", 0, 0.5, 0.2532], ["V", "1a", 0, 0, 0], ["Ir", "1c", 0.5, 0.5, 0.5], ["Ir", "1d", 0, 0, 0.5], ["Ir", "2g", 0, 0.5, 0.8637], ["Si", "1b", 0.5, 0.5, 0], ["Si", "2g", 0, 0.5, 0.628]], "relaxed_in": "r²SCAN", "starting_structure": "a calculated one from the Alexandria database"}, "ground_state": {"method": "r²SCAN", "program": "dft", "energy_above_hull_meV_per_atom": 0}, "notes_on_the_results": {"notes": ["By their coarse meshes of k-points, the list's energies can be several meV off.", "The magnetic order is undecided, since the lowest states are too close to rank with confidence. One of them has opposed spins and no net moment, and the values are for another.", "This is the lowest state found from eight collinear starts. The list's distances and energies, per V, are from rougher runs with fewer k-points, on the structure relaxed from parallel spins. With the full k-points, and relaxed only where that promised a gain, the best other state lies 0.4 meV per V higher. The list leaves out further states, from +36 up."]}}